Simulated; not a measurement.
{"formula": "K4CaZn3F12", "space_group": "Im-3m", "property": "relaxed structure and formation energy", "method": {"name": "r²SCAN", "program": "dft", "known_error": "On oxides and halides in our tests, it missed measured formation enthalpies by 0.07 eV per atom and volumes by 1% on average. Its competing phases and elements may have used any of our builds. Put on one zero, their energies agreed within 0.13 meV per atom in nine of ten, but about one magnetic run in fifty ended in another state."}, "notes": ["A learned potential took the relaxation's first steps, and DFT finished it. No distortion of lower symmetry was looked for, except any that an order of spins or orbitals brings, so the crystal may be unstable against one.", "The hull is built from a list of measured and predicted phases of these elements, in the same method. Most of those were relaxed by a learned potential and then loosely by DFT, which in a few left the potential's cell as it was.", "A label such as F1 counts that element's sites, in the structure's order.", "The formation energy is relative to bcc K, fcc Ca, hcp Zn and F₂ molecules.", "Our list of phases has no other structure of this formula, so none was compared.", "The gap of a halide in r²SCAN is typically 25 to 35% too narrow, by our tests."], "caution": "Some of these results are doubtful; see the notes after them.", "values": {"formation_energy_eV_per_atom": -3.044, "energy_above_hull_meV_per_atom": 17, "cohesive_energy_eV_per_atom": 4.07, "band_gap_eV": 5.2, "density_g_per_cm3": 3.64, "volume_Å3_per_atom": 14.16, "magnetic_order": "none", "dimensions_of_bonding": 3, "is_polar": false, "nearest_neighbours_Å": {"Zn–F": 1.96, "Ca–F": 2.18, "K–F": 2.93}, "neighbours": {"K": "12 F at 2.93 Å [KF₁₂ cuboctahedron]", "Ca": "6 F at 2.18 Å [CaF₆ octahedron]", "Zn": "6 F (2 at 1.96 and 4 at 2.07 Å) [ZnF₆ octahedron]", "F1": "2 Zn at 2.07 Å (180° apart) and 4 K at 2.93 Å", "F2": "1 Zn at 1.96 Å, 1 Ca at 2.18 Å and 4 K at 2.93 Å"}, "shortest_distances_of_other_pairs_Å": {"K–Ca": 3.58, "K–Zn": 3.58}, "lowest_mixture_of_other_formulas": [{"formula": "K4Zn3F10", "space_group": "I4/mmm", "share_of_atoms": 0.85, "formation_energy_eV_per_atom": -2.853, "structure_is_from": "Alexandria"}, {"formula": "CaF2", "space_group": "Fm-3m", "share_of_atoms": 0.15, "formation_energy_eV_per_atom": -4.245, "structure_is_from": "the Materials Project"}], "energy_above_that_mixture_meV_per_atom": 17}, "structure": {"cell": {"a": 8.274}, "sites": [["K", "8c", 0.25, 0.25, 0.25], ["Ca", "2a", 0, 0, 0], ["Zn", "6b", 0, 0.5, 0.5], ["F", "12d", 0.25, 0, 0.5], ["F", "12e", 0.2629, 0, 0]], "relaxed_in": "r²SCAN", "before_relaxation": {"source": "a calculated one from the Alexandria database", "space_group": "Im-3m", "cell": {"a": 8.429}, "sites": [["K", "8c", 0.25, 0.25, 0.25], ["Ca", "2a", 0, 0, 0], ["Zn", "6b", 0, 0.5, 0.5], ["F", "12d", 0.25, 0, 0.5], ["F", "12e", 0.2619, 0, 0]]}}, "notes_on_the_results": {"notes": ["Through its 6 F, Ca shares corners with 6 Zn. Through its 6 F, Zn shares corners with 2 Ca and 4 Zn (Zn–F–Zn 180°). That count leaves out K.", "No moments survive from a start with parallel spins.", "Whether the band gap is direct is left open, since the calculated cell is nearly 4 copies of a smaller one, whose bands it folds together."]}, "run_times": {"relaxation_and_ground_state": ["The learned potential PET-MAD, first guess at the structure, which DFT may not use (20 atoms): 10 s on 4 vCPUs (AMD EPYC).", "r²SCAN single point, 2 runs (20 atoms): 16 s (32 k-points, spin-polarised) and 16 s (6×6×6 k-mesh) on 4 vCPUs (Intel Xeon).", "r²SCAN relaxation (20 atoms, 32 k-points, 4 steps): 14 s on 4 vCPUs (Intel Xeon).", "r²SCAN single point with band energies, 2 runs (20 atoms, 32 k-points): 9 s (bands at 2 k-points) and 15 s (bands at 19 k-points) on 4 vCPUs (Intel Xeon).", "Together these used 5.3 vCPU-minutes."]}}